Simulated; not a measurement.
{"formula": "Ba2GaAmSe5", "space_group": "P-1", "property": "Bader charges", "method": {"name": "r²SCAN+rVV10, with Bader's analysis of the density", "program": "our DFT code", "known_error": "In our tests on over 100 crystals, our DFT code's and VASP's mean charges of an element differed by 0.01 e in the median, and by about 0.3 e at most, in perchlorates, where our DFT code's match a calculation with all the electrons."}, "notes": ["Sites are numbered by element in the order of the structure's list, and are given only where an element's atoms differ by 0.05 e or more.", "A Bader charge is not an oxidation state: in a salt it's usually smaller, and in an alloy it also counts how the atoms share the space.", "Our own script averages the atoms' charges, and gives any maximum of the density on a bond between two like atoms of a non-metal or metalloid to those atoms.", "Electrons between the atoms, as in an electride, count as an atom's unless the density has a maximum there.", "The values leave out spin–orbit coupling.", "The remaining notes are on the crystal's structure and ground state.", "Nearly all the compounds of Am from which the hull is built are copies of like elements' compounds, so a missing competing phase is likelier than usual.", "A partly filled 5f shell has several states in r²SCAN, and a calculation can end in one that is up to 0.1 eV per atom above the lowest, with another gap and another ranking of the magnetic orders. In our tests against measurement, r²SCAN bound trivalent americium too weakly, by about 0.8 eV for each Am atom, and tetravalent by 0.4. So it can make americium divalent where it really isn't.", "The ground state's moments on americium are the spins alone, without the orbital moments that spin–orbit coupling brings. In trivalent americium, the usual kind, the orbital moment cancels the spin, so americium may really have no moment.", "r²SCAN puts the filled 5f levels of americium too high and the empty ones too low, which can close a gap, and then makes its magnetic order unreliable.", "r²SCAN+rVV10 can give a metal moments that are too large, or that the real one lacks, and can choose the wrong order."], "caution": "The crystal's structure or ground state is in some doubt; see the notes after the results.", "structure": {"cell": {"a": 7.225, "b": 8.828, "c": 9.476, "alpha": 103.77, "beta": 102.2, "gamma": 107.85}, "sites": [["Ba", "2i", 0.1321, 0.4765, 0.2928], ["Ba", "2i", 0.1588, 0.9912, 0.2935], ["Ga", "2i", 0.3023, 0.3693, 0.6851], ["Am", "2i", 0.4988, 0.2358, 0.9975], ["Se", "2i", 0.0154, 0.7615, 0.5076], ["Se", "2i", 0.199, 0.9089, 0.9404], ["Se", "2i", 0.2034, 0.405, 0.9231], ["Se", "2i", 0.4754, 0.6475, 0.6809], ["Se", "2i", 0.4852, 0.1832, 0.6778]], "relaxed_in": "r²SCAN+rVV10", "starting_structure": "a guess, made by putting other elements into another crystal's structure, with its cell estimated from like compounds, by learned potentials and a fit to DFT's volumes"}, "values": {"mean_charges_e": {"Ba": 1.47, "Ga": 1.01, "Am": 1.66, "Se": -1.12}, "charges_of_unlike_sites_e": {"Se1": -1.07, "Se2": -1.22, "Se3": -1.14, "Se4": -1.09, "Se5": -1.09}, "mean_basin_volumes_Å3": {"Ba": 27.2, "Ga": 13.6, "Am": 21.6, "Se": 35.3}}, "ground_state": {"method": "r²SCAN+rVV10", "program": "our DFT code", "energy_above_hull_meV_per_atom": 8, "magnetic_order": "ferromagnetic", "kind_of_order_is_decided_in_this_method": false}, "notes_on_the_results": {"notes": ["The remaining notes are on the crystal's structure and ground state.", "The magnetic order is undecided, since the lowest states are too close to rank with confidence.", "Spin–orbit coupling takes the ground state's density of states at the Fermi level from 0.21 to 0.26 per eV per atom."]}, "run_times": {"this_property": ["Our DFT code, r²SCAN+rVV10 single point with Bader charges (18 atoms, 288 k-points, spin-polarised): 14 min on 16 vCPUs (Intel Xeon)."]}}